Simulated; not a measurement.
{"formula": "Ca2Ni3CuSb4", "space_group": "P-4m2", "property": "Bader charges", "method": {"name": "r²SCAN, with Bader's analysis of the density", "program": "our DFT code", "known_error": "In our tests on over 100 crystals, our DFT code's and VASP's mean charges of an element differed by 0.01 e in the median, and by about 0.3 e at most, in perchlorates, where our DFT code's match a calculation with all the electrons."}, "notes": ["Sites are numbered by element in the order of the structure's list, and are given only where an element's atoms differ by 0.05 e or more.", "A Bader charge is not an oxidation state: in a salt it's usually smaller, and in an alloy it also counts how the atoms share the space.", "Our own script averages the atoms' charges, and gives any maximum of the density on a bond between two like atoms of a non-metal or metalloid to those atoms.", "Electrons between the atoms, as in an electride, count as an atom's unless the density has a maximum there.", "The values leave out spin–orbit coupling."], "values": {"mean_charges_e": {"Ca": 1.43, "Ni": -0.4, "Cu": -0.12, "Sb": -0.38}, "charges_of_unlike_sites_e": {"Ni1": -0.28, "Ni2": -0.46, "Sb1": -0.16, "Sb2": -0.16, "Sb3": -0.61}, "mean_basin_volumes_Å3": {"Ca": 14.4, "Ni": 16.4, "Cu": 15.8, "Sb": 26.7}}, "structure": {"cell": {"a": 4.411, "c": 10.308}, "sites": [["Ca", "2g", 0, 0.5, 0.2404], ["Ni", "1a", 0, 0, 0], ["Ni", "2g", 0, 0.5, 0.6243], ["Cu", "1b", 0.5, 0.5, 0], ["Sb", "1c", 0.5, 0.5, 0.5], ["Sb", "1d", 0, 0, 0.5], ["Sb", "2g", 0, 0.5, 0.8661]], "relaxed_in": "r²SCAN", "starting_structure": "a calculated one from the Alexandria database"}, "ground_state": {"method": "r²SCAN", "program": "our DFT code", "energy_above_hull_meV_per_atom": 45, "magnetic_order": "none"}, "run_times": {"this_property": ["Our DFT code, r²SCAN single point with Bader charges (10 atoms, 432 k-points): 53 s on 4 vCPUs (AMD EPYC)."]}}